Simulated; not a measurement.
{"formula": "BiZn2VO6", "space_group": "P-1", "property": "lattice thermal conductivity", "of": {"temperature_K": 300}, "method": {"name": "the phonons' Boltzmann equation with three-phonon, four-phonon and isotope scattering, and wave-like tunnelling between branches, on forces from r²SCAN", "program": "The DFT code, phono3py 4.13 and FourPhonon 1.3, with our own scripts for the force constants", "known_error": "In our test of r²SCAN near 300 K on 44 crystals that are bonded in three dimensions, it lay typically 13% above single crystals' measured values and 50% above polycrystals', and one in ten was off by a factor of 2."}, "notes": ["The crystal is taken as perfectly ordered, and any mixing of its elements on one kind of site, as in a solid solution, would usually lower the conductivity, and greatly if their masses differ widely.", "The conductivity is a mean over directions, for the perfect lattice as it is at 0 K, whether or not that survives to this temperature.", "The force constants were fitted to the forces in 142 randomly displaced supercells, with Born charges found by perturbation theory with r²SCAN.", "The strongest bonds set the cubic forces' share, which says little of a loosely held atom.", "The carriers' medians are weighted by the heat that each mode carries, and that of the free path needn't be the product of the other two. These medians follow whichever modes still carry the heat, so more scattering can raise them.", "Branches are counted from the lowest at each wavevector.", "The phonons' mesh has 343 wavevectors, and a listed mode's share of the heat is that of all its equivalent wavevectors together. The modes nearest Γ also stand for the longer waves that the mesh misses, so their shares, and those of the lowest frequencies, depend on the mesh. The four-phonon rates are sampled at random, so the lifetime and share of a mode that is scattered mostly that way can be far off.", "Tunnelling between branches is in the conductivity, and is left out of the shares of the heat and of the medians.", "The grains' walls are taken to scatter every phonon. The values by axis within one grain have the bulk crystal's tunnelling.", "An element's sites are numbered in the order in which the structure lists them.", "Wavevectors q are in the reciprocal axes of the conventional cell.", "The vibrations are calculated without spin–orbit coupling, which can shift them with such heavy atoms."], "values": {"conductivity_W_per_m_K": 1.8, "conductivity_by_axis_W_per_m_K": {"a": 1.7, "b": 2.1, "c": 1.4}, "isotopically_pure_conductivity_W_per_m_K": 1.8, "conductivity_in_100_nm_grains_W_per_m_K": 1.4, "conductivity_by_axis_within_one_100_nm_grain_W_per_m_K": {"a": 1.5, "b": 1.6, "c": 1.2}, "frequency_below_which_heat_is_carried_in_100_nm_grains_cm-1": {"50%": 48, "90%": 262}, "percent_of_heat_by_the_lowest_three_branches_in_100_nm_grains": 65, "lattice_thermal_diffusivity_mm2_per_s": 0.71, "isochoric_heat_capacity_MJ_per_m3_K": 2.49, "heat_carriers": {"median_free_path_nm": 16, "median_speed_km_per_s": 2.1, "median_lifetime_ps": 7.2, "percent_of_heat_capacity_that_carries_half_the_heat": 0.62}, "frequency_below_which_heat_is_carried_cm-1": {"50%": 43, "90%": 201}, "percent_of_heat_by_frequency_cm-1": {"0 to 50": 62, "50 to 100": 18, "100 to 150": 6, "150 to 200": 3, "200 to 250": 2, "250 to 300": 1, "300 to 350": 1, "350 to 400": 1, "400 to 450": 1, "over 450": 4}, "percent_of_heat_by_branch": {"1": 21, "2": 33, "3": 19, "4": 2, "5": 2, "6": 1, "7 to 60": 22}, "modes_that_carry_the_most_heat": [{"branch": 3, "at": "q = (0, 1/7, 0)", "equivalent_wavevectors": 2, "frequency_cm-1": 37, "speed_km_per_s": 4.9, "lifetime_ps": 18, "percent_of_heat": 4.9}, {"branch": 2, "at": "q = (0, 1/7, 0)", "equivalent_wavevectors": 2, "frequency_cm-1": 17, "speed_km_per_s": 2.5, "lifetime_ps": 66, "percent_of_heat": 4.3}, {"branch": 2, "at": "q = (1/7, 0, 0)", "equivalent_wavevectors": 2, "frequency_cm-1": 22, "speed_km_per_s": 2.5, "lifetime_ps": 40, "percent_of_heat": 3.5}, {"branch": 1, "at": "q = (0, 1/7, 0)", "equivalent_wavevectors": 2, "frequency_cm-1": 13, "speed_km_per_s": 1.9, "lifetime_ps": 82, "percent_of_heat": 3.3}, {"branch": 3, "at": "q = (1/7, 0, 0)", "equivalent_wavevectors": 2, "frequency_cm-1": 36, "speed_km_per_s": 3.9, "lifetime_ps": 9.3, "percent_of_heat": 1.9}, {"branch": 1, "at": "q = (0, 0, 1/7)", "equivalent_wavevectors": 2, "frequency_cm-1": 13, "speed_km_per_s": 2.0, "lifetime_ps": 44, "percent_of_heat": 1.9}, {"branch": 3, "at": "q = (0, 0, 1/7)", "equivalent_wavevectors": 2, "frequency_cm-1": 31, "speed_km_per_s": 4.2, "lifetime_ps": 9.4, "percent_of_heat": 1.8}, {"branch": 3, "at": "q = (0, 1/7, −1/7)", "equivalent_wavevectors": 2, "frequency_cm-1": 46, "speed_km_per_s": 4.0, "lifetime_ps": 11, "percent_of_heat": 1.6}], "heat_capacity_weighted_anharmonic_linewidth_percent_of_frequency": 4.0, "cubic_forces_at_classical_thermal_displacements_percent_of_harmonic": 16, "four_phonon_percent_of_heat_carrying_phonons_scattering": 18, "tunnelling_percent_of_conductivity": 20}, "structure": {"cell": {"a": 5.725, "b": 6.863, "c": 6.897, "alpha": 80.32, "beta": 79.11, "gamma": 80.56}, "sites": [["Bi", "2i", 0.2157, 0.2963, 0.2147], ["Zn", "2i", 0.2762, 0.9082, 0.5885], ["Zn", "2i", 0.2792, 0.3876, 0.6719], ["V", "2i", 0.2284, 0.8052, 0.1148], ["O", "2i", 0.009, 0.3131, 0.8941], ["O", "2i", 0.135, 0.6605, 0.6209], ["O", "2i", 0.1393, 0.9848, 0.279], ["O", "2i", 0.3373, 0.9058, 0.8823], ["O", "2i", 0.3581, 0.1904, 0.494], ["O", "2i", 0.4448, 0.6222, 0.1944]], "relaxed_in": "r²SCAN", "starting_structure": "a calculated one from the Materials Project"}, "ground_state": {"method": "r²SCAN", "program": "dft", "energy_above_hull_meV_per_atom": 3, "magnetic_order": "none"}, "notes_on_the_results": {"notes": ["The conductivity would be 21% higher without four-phonon scattering, and unchanged in the relaxation-time approximation.", "Our own correction for the longest sound waves, which phono3py's mesh samples poorly, gives 13% of the conductivity.", "Tunnelling isn't calculated again for the mean values without four-phonon scattering, with one isotope of each element and in grains, but is held at 0.36 W/(m K).", "By the fitted force constants, the lowest optical mode at Γ is 65 cm⁻¹, with 62% of its kinetic energy on Bi and 25% on Zn (20% on Zn2); and the lowest mode of the waves that double the cell, at q = (0, 1/2, 0), is 36 cm⁻¹, moving the atoms mostly along c, with 47% of its kinetic energy on Bi, 27% on Zn (16% on Zn1 and 11% on Zn2) and 16% on O. Under 40 cm⁻¹ the fit can be off by tens of cm⁻¹, and can hide a weak instability.", "A separate calculation of its harmonic spectrum, by frozen waves, found no imaginary mode at its own wavevectors.", "The remaining notes are on the crystal's structure and ground state.", "Without spin–orbit coupling, a wide gap in r²SCAN of an oxide of Bi is typically within about 10% of the measured edge of absorption."]}, "run_times": {"this_property": ["Drawing of randomly displaced supercells: 4 s on 4 vCPUs (Intel Xeon).", "r²SCAN single point, 132 runs: from 10 s (60 atoms, 6 k-points) to 40 s (100 atoms, 6 k-points) on 16 vCPUs (AMD EPYC), summing to 44 min.", "r²SCAN single point, 14 runs (60 atoms, 4 k-points): 21 to 26 s each on 4 vCPUs (AMD EPYC), summing to 5.6 min.", "r²SCAN DFPT permittivity and Born charges with their ground state (20 atoms, 36 k-points, further k-points of its own for the field's response): 16 s on 16 vCPUs (AMD EPYC).", "phono3py and FourPhonon, phonon Boltzmann transport with three-phonon scattering and randomly sampled four-phonon processes, after a fit of force constants to given forces (20 atoms, 343 three-phonon q-points): 18 min on 16 vCPUs (Intel Xeon).", "Together these used 17 vCPU-hours."]}}